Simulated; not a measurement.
{"formula": "K3ReCl7", "space_group": "Cm", "property": "relaxed structure and formation energy", "method": {"name": "r²SCAN+rVV10", "program": "dft"}, "notes": ["The values with spin–orbit coupling rest on a further run, with no atom moved and the spins started along c. All the others leave it out.", "The hull is built from a list of measured and predicted phases of these elements, in the same method. Most of those were relaxed by a learned potential and then loosely by DFT, which in a few left the potential's cell as it was.", "In our tests the cohesive energies of 22 transition metals missed by 0.4 eV per atom on average, and a compound carries its elements' errors in proportion.", "A label such as K1 counts that element's sites, in the structure's order.", "The formation energy is relative to bcc K, hcp Re and Cl₂ molecules.", "Our list of phases has no other structure of this formula, so none was compared.", "Its gap is called direct or indirect in the zone of the magnetic cell, which is twice as large as the crystal's primitive cell and folds its bands.", "Without a U, the gap in r²SCAN+rVV10 of a compound with moments on an open d shell can be several times too narrow.", "With spin–orbit coupling a gap in r²SCAN+rVV10 is usually too narrow, so it needn't be nearer the real one than the gap without.", "The magnetic orders were compared without spin–orbit coupling, which is strong on Re, and can change which is lowest.", "r²SCAN+rVV10 can choose the wrong magnetic order, or give one to a crystal that really has none."], "caution": "Some of these results are doubtful; see the notes after them.", "structure": {"cell": {"a": 8.729, "b": 9.341, "c": 8.062, "beta": 107.21}, "sites": [["K", "2a", 0, 0, 0], ["K", "4b", 0.0628, 0.2691, 0.5498], ["Re", "2a", 0.4825, 0, 0.0604], ["Cl", "2a", 0.3525, 0, 0.2857], ["Cl", "2a", 0.6137, 0, 0.8444], ["Cl", "2a", 0.8825, 0, 0.6059], ["Cl", "4b", 0.1546, 0.3183, 0.2106], ["Cl", "4b", 0.3072, 0.1768, 0.9004]], "relaxed_in": "r²SCAN+rVV10", "before_relaxation": {"source": "a calculated one from the Alexandria database", "space_group": "Cm", "cell": {"a": 9.628, "b": 9.977, "c": 7.664, "beta": 106.68}, "sites": [["K", "2a", 0, 0, 0], ["K", "4b", 0.0229, 0.2767, 0.545], ["Re", "2a", 0.4914, 0, 0.0326], ["Cl", "2a", 0.3456, 0, 0.2401], ["Cl", "2a", 0.6445, 0, 0.8368], ["Cl", "2a", 0.9366, 0, 0.5935], ["Cl", "4b", 0.1382, 0.3274, 0.2055], ["Cl", "4b", 0.3436, 0.1684, 0.8496]]}}, "values": {"formation_energy_eV_per_atom": -1.67, "energy_above_hull_meV_per_atom": 83, "cohesive_energy_eV_per_atom": 3.48, "band_gap_eV": 2.04, "gap_is_direct": false, "least_direct_gap_eV": 2.05, "density_g_per_cm3": 2.92, "volume_Å3_per_atom": 28.54, "magnetic_order": "antiferromagnetic", "kind_of_order_is_decided_in_this_method": true, "net_moment_μB_per_formula_unit": 0.0, "formation_energy_with_spin_orbit_eV_per_atom": -1.664, "band_gap_with_spin_orbit_eV": 1.78, "dimensions_of_bonding": 3, "is_polar": true, "nearest_neighbours_Å": {"Re–Cl": 2.35, "K–Cl": 3.04}, "neighbours": {"K1": "9 Cl at 3.04 to 3.49 Å", "K2": "7 Cl (6 at 3.07 to 3.45 and 1 at 3.88 Å) [1 more Cl at 4.12 Å]", "Re": "6 Cl (3 at 2.35, 2 at 2.36 and 1 at 2.41 Å) [ReCl₆ octahedron]", "Cl1, Cl2 and Cl5": "1 Re at 2.35 to 2.41 Å and 3 K at 3.12 to 3.44 Å", "Cl3": "5 K (1 at 3.04, 2 at 3.07 and 2 at 3.45 Å)", "Cl4": "1 Re at 2.35 Å and 3 K (1 at 3.10, 1 at 3.49 and 1 at 3.88 Å)"}, "lowest_mixture_of_other_formulas": [{"formula": "K2ReCl6", "space_group": "Fm-3m", "share_of_atoms": 0.818, "formation_energy_eV_per_atom": -1.634, "structure_is_from": "the Materials Project"}, {"formula": "KCl", "space_group": "Fm-3m", "share_of_atoms": 0.182, "formation_energy_eV_per_atom": -2.288, "structure_is_from": "the Materials Project"}], "energy_above_that_mixture_meV_per_atom": 83}, "notes_on_the_results": {"notes": ["DFT reaches this structure both by itself and after a learned potential has taken the relaxation's first steps. No distortion of lower symmetry was looked for, except any that an order of spins or orbitals brings, so the crystal may be unstable against one.", "The crystal's relaxation moved far from the starting structure."], "on_the_method": {"known_error": "On compounds with a large volume per atom in our tests, it missed measured formation enthalpies by 0.06 eV per atom and volumes by 1.7% on average. Its competing phases and elements may have used any of our builds. Put on one zero, their energies agreed within 0.13 meV per atom in nine of ten, but about one magnetic run in fifty ended in another state."}}, "run_times": {"relaxation_and_ground_state": ["The learned potential PET-MAD, first guess at the structure, which DFT may not use (11 atoms): 13 s on 4 vCPUs (Intel Xeon).", "r²SCAN+rVV10 single point, 8 runs (11 atoms): from 14 s (32 k-points, light settings) to 34 s (32 k-points, spin-polarised) on 4 vCPUs (Intel Xeon), summing to 3.2 min.", "r²SCAN+rVV10 single point, 14 runs (spin-polarised): from 6 s (22 atoms, 18 k-points, light settings) to 46 s (22 atoms, 72 k-points) on 16 vCPUs, summing to 4.7 min.", "r²SCAN+rVV10 relaxation, 3 runs (11 atoms, spin-polarised): from 4 s (18 k-points, 2 steps) to 21 s (18 k-points, 8 steps) on 16 vCPUs, summing to 46 s.", "r²SCAN+rVV10 single point with band energies, 3 runs (22 atoms, spin-polarised): from 27 s (15 k-points, bands at 10 k-points) to 85 s (72 k-points, bands at 55 k-points) on 16 vCPUs (Intel Xeon), summing to 3.2 min.", "r²SCAN+rVV10+SOC single point with band energies, 2 runs (22 atoms, 15 k-points): 45 s (with a search for the band edges over many further k-points) and 47 s (bands at 10 k-points) on 16 vCPUs (Intel Xeon).", "Together these used 3.0 vCPU-hours."]}}